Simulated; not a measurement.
{"film": "Al3Ti", "face": "Al₃Ti(110)", "precursor": "TiCpCl3", "co_reactants": ["Al(N(CH3)2)3", "H2"], "abbreviations": {"CpH": "cyclopentadiene, C5H6", "Cp": "cyclopentadienyl, C5H5"}, "about": "A calculated cycle of thermal atomic layer deposition (ALD), in growth on one face of the film itself, so it says nothing of nucleation on another material. Its values are calculated, and use a measurement only where they say so. The precursor and the process may never have been tried, and volatility wasn't calculated. * marks an adsorbed species, (g) a gas and (s) a solid. Formulas show which atoms are joined, and no multiple bonds.", "caveat": "In rev-vdW-DF2's tests of this slab with Cl, CO and an adatom, a finer k-mesh than the energies' moved an energy of adsorption by up to 0.03 eV (1.9%), a wider cell (where the site was the same) by 0.007 eV (0.5%), and more held layers by 0.07 eV (4.5%), where the percentages are of those energies' mean size.", "series": ["Thermal ALD on Al₃Ti(110) with Al(N(CH3)2)3 and then H2, in which the metal's precursor changes", "Thermal ALD on Al₃Ti(110) from TiCpCl3, in which the co-reactant changes", "Thermal ALD from TiCpCl3 and Al(N(CH3)2)3 and then H2, in which the film or its face changes"], "conditions": "TiCpCl3 at 10 Pa for 2 s, then Al(N(CH3)2)3 at 100 Pa for 10 s, then H2 at 100 Pa for 10 s, each followed by 5 s in vacuum. Single Al(N(CH3)2)3 units are in equilibrium with larger molecules, which are taken to land as such units with no barrier.", "method": {"slab": "The slab was cut from the crystal at rev-vdW-DF2's lattice (a = 3.833, c = 8.610 Å), and is 8.1 Å thick, with its lowest 57% of atoms held and Al outermost. In rev-vdW-DF2 it had the lowest surface energy of 23 endings of 9 low-index faces that aren't polar, each in its smallest cell, at chemical potentials midway between those of the film's equilibria with its two neighbouring solids.", "dft": "Plane-wave PAW DFT in our DFT code. Each adsorbed fragment and each step was calculated alone on a slab about 11 to 14 Å wide. Learned potentials proposed poses and paths, and rev-vdW-DF2 gave the structures and the adsorbates' harmonic vibrations. r²SCAN+rVV10, optB88-vdW and RPBE are single points on those. optB88-vdW is close kin to rev-vdW-DF2, so their agreement shows little. RPBE has no dispersion, and can leave a molecule unbound on those structures, which acts as a false barrier to its landing, so its kinetics means little for bulky precursors.", "network": "The steps were listed by rule: the loss of each ligand, the scissions of small fragments, chosen transfers of H and of ligands, and the ways to volatile products. A step outside that list may be faster. A metal complex or silane that any of our cycles doses is taken only in the pose in which it lands, even where a step makes it on the face. Some have a form that is lower by 0.2 to about 2 eV, so such a step can be far too slow. A larger ligand breaks down only by the one or two routes that a rough search with the learned potential PET-MAD found easiest, and takes H in one order. That choice matters: for one Ru precursor, adding other cycles' carbon fragments cut the growth 7 to 600 times, and the precursor's own deposition thousands of times. The co-reactant by itself runs on all this cycle's steps, which depend on the precursor's ligands, so its own deposit, and whether growth counts as self-limited, can differ greatly between cycles on one face.", "rates": "Harmonic transition-state theory, on the adsorbates' own modes less a saddle's lowest, with those under 50 cm⁻¹ raised to that, and ideal gases with their full entropy. There's no tunnelling, and equivalent paths count once. Diffusion and a molecule's landing in its adsorbed state are assumed to have no barrier. An atom joins or leaves a solid, with no barrier, as a bare adatom. On a flat face a lone one usually lies well above the solid, so the last ligand may leave more easily at a real step or island. A metal atom can also do so with one of the face's O, as at a kink, and in a further run with one halogen. Either can give etching, which may or may not be real. Where DFT's layers of a compound film's own elements, or of Al or Zn, gather into islands, atoms also pass straight between those and the solids, which can speed etching as well as growth, though a step's values are a lone adatom's. Other atoms first have to leave theirs.", "simulation": "Our own mean-field rate equations, with 15 sites a nm² and nothing fitted to measurements, ran from the clean face for up to 100 cycles. Residues can go on building up for thousands, so even a growth that isn't marked as still changing may later fall, or stop. By-products never return, one with a metal, Si or B but no C or H leaves no faster than its vapour pressure in that functional allows (where it isn't also a reactant, and the calculated solids and 100 Pa of O2 can make it up; RPBE's is often many powers of ten above the others', and can give false etching), and the face keeps its structure. In a cycle, residues stay on top and block the face, and a solid that their chemical potentials favour is only noted. The precursor was also run by itself, on the steps that all its cycles on this face share, and once more with its metal's carbides, nitrides, oxides and phosphides free to grow and one atomic layer of the film within reach. Any carbon of its own can also become graphite, with no barrier, in a third such run, and in no other. In those three its own O, and its N except on a nitride, are crowded as its other fragments are. No other solid has a surface of its own, so the model can miss the growth of an oxide that ends a real window. The cycles ended sooner only where they repeated exactly, or were very slow to integrate. Any others are marked as still changing if their deposit varied by over 5% plus 0.005 atoms a nm² in the last 30, unless they swing. A swing's mean can depend on the time steps. The metal and each calculated compound of the film's two elements can grow, with no barrier to nucleation or to mixing, though a bare metal atom reaches a compound only through its pure solid, and one atomic layer of the earlier film can react in each cycle, or in the whole of a reactant's run by itself. Many windows rest on that depth. Bare foreign adatoms that are under 1e-20 a site name no solid, unless the face also holds islands of them, or bare carbon chains.", "crowding": "A fragment's binding weakens as in DFT's layers of it, or of one with the same two or more atoms other than H, and steeply beyond the densest, which a small cell can make too sharp for a large ligand. Any other, and NH3, is raised by the layer's spreading pressure times its van der Waals footprint, and if it's volatile by at most its binding. Any attraction in DFT's layers is left out, unless single atoms gather into islands. A gas with a calculated vapour pressure counts as volatile above 1e-4 Pa, a sharp switch that can itself start or stop the growth. Only this cycle's own layers lend their curves, so another cycle on this face may crowd the same fragment differently. A molecule that may lie on top of the layer takes almost no room, so one that evaporates slowly can pile up past a layer. A metal complex's saddle is raised as its reactants are, and any other by the mean of its two sides. There are no hydrogen bonds between unlike species, so NH3 and H2O are hindered too much. In 5678 of our rev-vdW-DF2 calculations of a fragment or a saddle in a layer of another, made after this rule was chosen, the mean rise was 0.52 eV, and 0.80 eV by this rule, whose mean error was 0.50 eV (77% of the rises' mean size). 40% of those layers were of O, CO, Cl or F, and 75% on pure metals. A full layer can jam, since a step's products need their whole size in it, which can give a false lack of growth. Growth can be very sensitive to those sizes: making one residue 7% smaller cut one cycle's a hundredfold, and giving fragments that differ only in H their own sizes, in place of one, moved some onsets by over 200 K, in several functionals alike. The model also assumes that H crowds only H, that bare metal atoms crowd only each other, that a co-reactant's own O, N, halogen, Si, B, Al or Zn species crowd only each other (but for O beside a halide or oxide precursor), and that all the rest crowd each other. In DFT's layers those groups do crowd each other. The assumption stands in for a real layer's defects and for reactions on top of it, so the groups' amounts can add up to more than a real face holds. One further run has a single group. Where a layer was calculated in two cells, and its lone fragment binds more strongly in the wider one than in the narrower, that gain is left out, as is any smaller repulsion."}, "checks_against_measurements": ["This model missed our pass mark against published processes (70% of each outcome right, and temperatures within 50 K, better than guessing their median and 75% in order). So did an earlier version, whose cases guided its changes. It ran at its own doses, on flat faces, and is fitted to no case, but wasn't built blind to any. Growth counted, self-limited or not, at any temperature that the paper tried, unless one foreign solid stayed favoured. The figures are rev-vdW-DF2's. Its new cases are too few for a pass. Of 6 processes that grew the metal, it grew it in 3, but all of those are just old cases with one more dose. In 6 that grew an oxide or a nitride, it grew no metal, but nothing else either. For 7 precursors, its temperatures of decomposition were a mean 219 K from the published ones (42% of the absolute temperature; +162 K with its sign), or 120 K (23%; +40 K) if their carbon can become graphite, against 85 K for guessing their median. Many of the published ones are only upper bounds, and one is disputed. On the old cases, which are no test of the changes, it grew the metal in 19 of the 24 that did (RPBE in 4, and rev-vdW-DF2 in 2 if every adsorbate crowds every other), and wrongly in 3 of the 11 that didn't. It was off by 78 K (16%; +58 K) in 18 lowest reported temperatures of growth, against 47 K for guessing, and by 267 K (50%; +255 K) in 8 of decomposition, or 126 K (24%; +37 K) with graphite, against 86 K. Temperatures outside 50 to 650 °C count as those ends, and without graphite 9 of the 15 precursors didn't decompose below 650 °C. Most of the processes that grew the metal burn the ligands of Ru, Rh or Ir, and none confirms the model's growth from a chloride, or of a silicide or an aluminide.", "Against the tabulated enthalpies of 26 whole reactions of 12 precursors (halides, carbonyls and RuO₄), for each molecule of precursor, the mean absolute error was 1.57 eV (47% of the mean size) in rev-vdW-DF2, 1.59 (47%) in r²SCAN+rVV10, 1.94 (57%) in optB88-vdW and 1.76 (52%) in RPBE. Every one was too far uphill in every method, so the methods' spread doesn't show this error. VASP repeated three of them in all but RPBE, and was a further 0.05 to 0.36 eV uphill (2% to 13% of the error). In rev-vdW-DF2, 93 differences between them of over 0.3 eV (5.1 on average) were 15% off, and 95% had the right sign. So rev-vdW-DF2 missed our pass mark (0.5 eV and 15%). For 3 that burn two precursors' ligands, the mean absolute error was 5.53 eV (8.9% of the mean size) in rev-vdW-DF2, 4.46 (7.1%) in r²SCAN+rVV10, 5.67 (9.1%) in optB88-vdW and 4.88 (7.8%) in RPBE. So rev-vdW-DF2 missed our pass mark (the same).", "Against 15 barriers of small molecules on Ru, Rh, Ir and NiAl, derived from measurements (three are those of functionals that match molecular beams, one of them RPBE), the mean absolute error was 0.41 eV (46% of the mean size) in rev-vdW-DF2, 0.50 (55%) in r²SCAN+rVV10, 0.35 (39%) in optB88-vdW and 0.16 (18%) in RPBE. On average rev-vdW-DF2 put the 7 from the gas 0.56 eV (77%) too low, the 5 splittings on the surface 0.29 eV (31%) too low and the 3 recombinations 0.28 eV (22%) too high. In rev-vdW-DF2, 29 differences between them of over 0.2 eV (0.87 on average) were 58% off, and 86% had the right sign. So rev-vdW-DF2 missed our pass mark (0.2 eV and 25%, with differences under 50% off and 85% right in sign). RPBE met it. Trends between faces are barely tested. No measured case had a halogen, a precursor or a large ligand, or was on Mo or a silicide.", "Against 9 binding energies of H, O and small molecules on Ru, Rh and Ir, derived from measurements, the mean absolute error was 0.33 eV (29% of the mean size) in rev-vdW-DF2, 0.49 (43%) in r²SCAN+rVV10, 0.33 (29%) in optB88-vdW and 0.29 (25%) in RPBE. In rev-vdW-DF2, all of them were too strong. RPBE's error is mostly that of NH₃ and two alkanes, which it binds too weakly or not at all. In rev-vdW-DF2, 7 differences between them of over 0.2 eV (0.61 on average) were 25% off, and 100% had the right sign. So rev-vdW-DF2 missed our pass mark (0.2 eV and 25%, with differences under 50% off and 85% right in sign). Trends between faces are barely tested. No measured case had a halogen, a precursor or a large ligand, or was on Mo or a compound."], "this_network": {"fragments": 97, "steps": {"with a saddle": 148, "with an estimated top": 3, "dropped, since a fragment of theirs falls apart by itself": 1}, "layers": 18}, "how_steps_are_given": "Each functional's list is the reaction energy and the barrier (electronic, in eV), and log10 of the rate constant per second at 200, 300 and 400 °C. All are for the bare face, and count from reactants that lie apart, so crowding changes them. A rate is the constant times each reactant's coverage, and a landing's is for one site at its dose's pressure. The bonds and the prefactor are rev-vdW-DF2's, and the prefactor goes with the electronic barrier at 300 °C. The lists of fastest steps rank only scissions, chosen transfers and desorption, and not additions or most other reverse steps, which may be faster.", "cycle": {"simulation": "rev-vdW-DF2's at 650 °C", "outcome": "self-limited growth, with solid TiC favoured", "its last cycle's balance for each Ti atom, to two figures, without traces but with side reactions, which an endless supply of gas can make huge": "0.35 [Al(N(CH3)2)3]2(g) + 270 Al(N(CH3)2)3(g) + TiCpCl3(g) → 0.14 Al3Ti(s) + 0.85 TiAl2(s) + 270 AlH(N(CH3)2)2(g) + 3 AlCl(g) + 1.7 HN(CH3)2(g) + 280 CH3NCH2(g) + 2.6 C2H2(g) + 0.21 HCN(g) + 6.3 H2(g) + 0.058 CH3(g)", "route": "One closed route along that cycle's net flows, for one unit of TiAl2. Others run beside it, so its net reaction needn't be the balance. On balance this route takes up no H2.", "net": {"reaction": "5 Al(N(CH3)2)3(g) + TiCpCl3(g) → TiAl2(s) + 3 AlCl(g) + 15 CH3NCH2(g) + 5/2 C2H2(g) + 15/2 H2(g)", "electronic energy, and free energy at 200, 300 and 400 °C with each gas at 1 bar, in eV": {"rev-vdW-DF2": [31.7, 12.62, 9.28, 5.91], "r²SCAN+rVV10": [35.32, 16.24, 12.89, 9.53], "optB88-vdW": [32.04, 12.96, 9.61, 6.25], "RPBE": [26.49, 7.41, 4.06, 0.7]}, "agreement": "The functionals agree on the sign at 300 °C, where they differ by up to 8.83 eV, or 99% of its mean size.", "by_other_methods": {"about": "Enthalpy at 298 K, partly from measurement. The gases and the solid's free atoms are in each method, in Gaussians, with rev-vdW-DF2's vibrations. The atoms condense by their elements' measured enthalpies of sublimation (CRC Handbook, 2000), and a compound forms from its elements in rev-vdW-DF2. It has no spin–orbit coupling, whose lowering of a heavy atom would put deposition further downhill. No rate or simulation uses it. Against the tabulated enthalpies of 12 reductions of gaseous halides and oxides by H₂, the mean absolute error was 0.46 eV (20% of the mean size) in ωB97M-V, 0.55 (23%) in ωB97M(2) and 0.35 (15%) in CCSD(T). So ωB97M-V missed our pass mark (0.5 eV and 15%). On the 26 reactions by which the slabs' methods were checked, the mean absolute error was 0.72 eV (21% of the mean size) in ωB97M-V, 0.85 (25%) in ωB97M(2) and 0.32 (9.4%) in CCSD(T). On the 3 that burn ligands, the mean absolute error was 1.68 eV (2.7% of the mean size) in ωB97M-V, 1.68 (2.7%) in ωB97M(2) and 0.32 (2.1%) in CCSD(T) (on the 1 that gave a value). No scored case had Rh or Ir.", "enthalpy_at_25_°C_eV": {"CCSD(T)": 29.6, "ωB97M-V": 29.62, "ωB97M(2)": 30.03}}}, "doses": [{"dose": "TiCpCl3", "sum": "5/2 Al3Ti(s) + TiCpCl3(g) → TiAl2(s) + 5/2 TiAl(s) + 3 AlCl(g) + 5/3 CCC* + 5/2 H2(g)", "steps": [{"step": "TiCpCl3(g) → TiCpCl3*", "rev-vdW-DF2": [-0.92, 0.0, 3.7, 3.7, 3.7], "r²SCAN+rVV10": [-1.12, 0.0, 3.7, 3.7, 3.7], "optB88-vdW": [-1.07, 0.0, 3.7, 3.7, 3.7], "RPBE": [-0.1, 0.0, 0.4, 0.4, 0.5]}, {"step": "TiCpCl3* → TiCpCl2* + Cl*", "rev-vdW-DF2": [-0.87, 8.9, 9.5, 9.9], "r²SCAN+rVV10": [-0.87, 0.4, 7.8, 8.6, 9.1], "optB88-vdW": [-0.75, 9.0, 9.5, 9.9], "RPBE": [-0.43, 0.58, 5.9, 7.0, 7.7], "bonds_at_the_saddle": "Ti–Cl 3.10 Å", "log10_prefactor": 12.1}, {"step": "TiCpCl2* → TiCpCl* + Cl*", "rev-vdW-DF2": [0.21, 0.3, 9.8, 10.3, 10.7], "r²SCAN+rVV10": [0.38, 0.38, 9.6, 10.1, 10.6], "optB88-vdW": [0.24, 0.31, 9.7, 10.3, 10.7], "RPBE": [0.15, 0.25, 10.3, 10.7, 11.1], "bonds_at_the_saddle": "Ti–Cl 3.31 Å", "log10_prefactor": 13.0}, {"step": "TiCpCl* → Ti(Cp)* + Cl*", "rev-vdW-DF2": [0.14, 0.38, 8.8, 9.6, 10.1], "r²SCAN+rVV10": [-0.07, 0.21, 10.7, 11.1, 11.3], "optB88-vdW": [0.13, 0.36, 9.0, 9.7, 10.2], "RPBE": [-0.11, 0.28, 10.0, 10.5, 10.9], "bonds_at_the_saddle": "Ti–Cl 3.29 Å", "log10_prefactor": 12.9}, {"step": "Ti(Cp)* → Ti(cyclo[CCHCHCHCH])* + H*", "rev-vdW-DF2": [0.64, 1.7, -4.1, -1.2, 0.8], "r²SCAN+rVV10": [0.74, 1.96, -6.8, -3.5, -1.1], "optB88-vdW": [0.63, 1.76, -4.7, -1.8, 0.3], "RPBE": [0.93, 1.9, -6.2, -3.0, -0.7], "bonds_at_the_saddle": "C–H 1.62 Å", "log10_prefactor": 13.7}, {"step": "Ti(cyclo[CCHCHCHCH])* → Ti* + cyclo[CCHCHCHCH]*", "rev-vdW-DF2": [1.87, 2.01, -7.8, -4.1, -1.4], "r²SCAN+rVV10": [1.96, 2.1, -8.7, -4.8, -2.1], "optB88-vdW": [1.81, 1.95, -7.1, -3.5, -0.9], "RPBE": [1.87, 1.95, -7.1, -3.5, -1.0], "bonds_at_the_saddle": "Ti–C 3.55 Å", "log10_prefactor": 13.6}, {"step": "cyclo[CCHCHCHCH]* → cyclo[CCCHCHCH]* + H*", "rev-vdW-DF2": [-0.14, 0.92, 4.7, 6.1, 7.1], "r²SCAN+rVV10": [-0.17, 1.07, 3.1, 4.8, 6.0], "optB88-vdW": [-0.07, 0.99, 3.9, 5.5, 6.6], "RPBE": [0.19, 1.23, 1.4, 3.4, 4.9], "bonds_at_the_saddle": "C–H 1.39 Å", "log10_prefactor": 14.2}, {"step": "cyclo[CCCHCHCH]* → CCHCHCHC*", "rev-vdW-DF2": [0.36, 0.56, 7.5, 8.5, 9.2], "r²SCAN+rVV10": [0.41, 0.64, 6.6, 7.8, 8.6], "optB88-vdW": [0.35, 0.49, 8.2, 9.1, 9.7], "RPBE": [0.61, 0.61, 6.8, 8.0, 8.9], "bonds_at_the_saddle": "C–C 2.10 Å", "log10_prefactor": 13.4}, {"step": "CCHCHCHC* → CHCHC* + CHC*", "rev-vdW-DF2": [0.39, 1.22, 0.8, 2.9, 4.4], "r²SCAN+rVV10": [0.36, 1.29, 0.0, 2.3, 3.9], "optB88-vdW": [1.16, 1.4, 3.4, 4.9], "RPBE": [0.49, 1.27, 0.2, 2.5, 4.1], "bonds_at_the_saddle": "C–C 2.16 Å", "log10_prefactor": 13.6}, {"step": "CHCHC* → CCHC* + H*", "rev-vdW-DF2": [0.21, 1.04, 3.6, 5.3, 6.5], "r²SCAN+rVV10": [1.17, 2.1, 4.1, 5.5], "optB88-vdW": [0.2, 1.07, 3.3, 5.0, 6.3], "RPBE": [0.38, 1.18, 2.0, 4.0, 5.4], "bonds_at_the_saddle": "C–H 1.58 Å", "log10_prefactor": 14.4}, {"step": "CCHC* → CCC* + H*", "rev-vdW-DF2": [-0.05, 1.43, -0.7, 1.8, 3.5], "r²SCAN+rVV10": [-0.15, 1.52, -1.5, 1.1, 2.9], "optB88-vdW": [-0.06, 1.46, -1.0, 1.5, 3.3], "RPBE": [0.0, 1.5, -1.4, 1.2, 3.0], "bonds_at_the_saddle": "C–H 1.32 Å", "log10_prefactor": 14.4}, {"step": "1/2 Al3Ti(s) → 1/2 TiAl(s) + Al*", "times": "3", "reaction_energy_eV": {"rev-vdW-DF2": 0.42, "r²SCAN+rVV10": 0.49, "optB88-vdW": 0.39, "RPBE": 0.41}}, {"step": "Al3Ti(s) → TiAl2(s) + Al*", "reaction_energy_eV": {"rev-vdW-DF2": 0.32, "r²SCAN+rVV10": 0.39, "RPBE": 0.32}}, {"step": "CHC* → CH* + C*", "times": "1/3", "rev-vdW-DF2": [0.39, 0.87, 3.9, 5.5, 6.6], "r²SCAN+rVV10": [0.35, 0.93, 3.3, 5.0, 6.2], "optB88-vdW": [0.33, 0.78, 4.9, 6.3, 7.3], "RPBE": [0.49, 0.9, 3.6, 5.3, 6.4], "bonds_at_the_saddle": "C–C 2.23 Å", "log10_prefactor": 13.2}, {"step": "CHC* → C2* + H*", "times": "2/3", "rev-vdW-DF2": [0.48, 1.13, 2.6, 4.5, 5.9], "r²SCAN+rVV10": [0.54, 1.21, 1.8, 3.8, 5.3], "optB88-vdW": [0.47, 1.1, 3.0, 4.9, 6.2], "RPBE": [0.53, 1.1, 3.0, 4.8, 6.1], "bonds_at_the_saddle": "C–H 1.83 Å", "log10_prefactor": 14.5}, {"step": "Al* + Cl* → AlCl*", "times": "3", "rev-vdW-DF2": [-0.28, 0.4, 8.4, 9.2, 9.7], "r²SCAN+rVV10": [-0.35, 0.49, 7.5, 8.4, 9.0], "optB88-vdW": [-0.28, 0.39, 8.5, 9.2, 9.7], "RPBE": [-0.33, 0.39, 8.5, 9.2, 9.7], "bonds_at_the_saddle": "Al–Cl 2.77 Å", "log10_prefactor": 12.7}, {"step": "AlCl* → AlCl(g)", "times": "3", "rev-vdW-DF2": [2.07, 2.07, -5.7, -2.0, 0.5], "r²SCAN+rVV10": [2.51, 2.51, -10.4, -6.0, -2.8], "optB88-vdW": [1.98, 1.98, -4.7, -1.2, 1.2], "RPBE": [1.78, 1.78, -2.6, 0.5, 2.7], "log10_prefactor": 16.2}, {"step": "CH* → C* + H*", "times": "1/3", "rev-vdW-DF2": [0.78, 1.22, 1.5, 3.6, 5.0], "r²SCAN+rVV10": [0.83, 1.34, 0.3, 2.6, 4.2], "optB88-vdW": [0.74, 1.19, 1.8, 3.8, 5.3], "RPBE": [0.88, 1.3, 0.7, 2.9, 4.4], "bonds_at_the_saddle": "C–H 1.82 Å", "log10_prefactor": 14.3}, {"step": "C2* + C* → CCC*", "times": "2/3", "rev-vdW-DF2": [-1.58, 0.79, 4.4, 5.9, 6.9], "r²SCAN+rVV10": [-1.74, 0.88, 3.5, 5.1, 6.3], "optB88-vdW": [-1.57, 0.78, 4.5, 6.0, 7.0], "RPBE": [-1.68, 0.93, 3.0, 4.7, 5.9], "bonds_at_the_saddle": "C–C 2.04 Å", "log10_prefactor": 12.9}, {"step": "2 H* → H2*", "times": "5/2", "note": "Its top is the highest of several saddles.", "rev-vdW-DF2": [0.25, 0.7, 6.2, 7.6, 8.6], "r²SCAN+rVV10": [0.32, 0.78, 5.4, 7.0, 8.1], "optB88-vdW": [0.21, 0.68, 6.4, 7.8, 8.8], "RPBE": [-0.02, 0.54, 7.9, 9.1, 9.9], "bonds_at_the_saddle": "H–H 0.78 Å", "log10_prefactor": 13.8}, {"step": "H2* → H2(g)", "times": "5/2", "rev-vdW-DF2": [0.05, 0.05, 11.3, 11.2, 11.1], "r²SCAN+rVV10": [0.05, 0.05, 11.3, 11.2, 11.2], "optB88-vdW": [0.06, 0.06, 11.1, 11.1, 11.0], "RPBE": [-0.01, 0.0, 11.9, 11.8, 11.6], "log10_prefactor": 11.7}, {"step": "Ti* → Ti(s)", "reaction_energy_eV": {"rev-vdW-DF2": -0.8, "r²SCAN+rVV10": -0.58, "optB88-vdW": -0.79, "RPBE": -0.67}}, {"step": "Ti(s) + Al* → TiAl(s)", "reaction_energy_eV": {"rev-vdW-DF2": -0.86, "r²SCAN+rVV10": -0.98, "optB88-vdW": -0.83, "RPBE": -0.83}}]}, {"dose": "Al(N(CH3)2)3", "sum": "5/2 TiAl(s) + 5 Al(N(CH3)2)3(g) → 5/2 Al3Ti(s) + 15 CH3NCH2(g) + 15/2 H2(g)", "steps": [{"step": "Al(N(CH3)2)3(g) → Al(N(CH3)2)3*", "times": "5", "rev-vdW-DF2": [-2.68, 0.0, 1.7, 3.3, 4.4], "r²SCAN+rVV10": [-2.85, 0.0, 0.6, 2.4, 3.6], "optB88-vdW": [-2.7, 0.0, 1.0, 2.7, 3.9], "RPBE": [-0.92, 0.0, 4.8, 4.8, 4.6]}, {"step": "Al(N(CH3)2)3* → Al(N(CH3)2)2* + N(CH3)2*", "times": "5", "rev-vdW-DF2": [-0.44, 0.67, 6.0, 7.2, 8.1], "r²SCAN+rVV10": [-0.44, 0.78, 4.8, 6.3, 7.3], "optB88-vdW": [-0.38, 0.69, 5.8, 7.1, 8.0], "RPBE": [-0.58, 0.65, 6.3, 7.4, 8.3], "bonds_at_the_saddle": "Al–N 3.37 Å", "log10_prefactor": 13.1}, {"step": "Al(N(CH3)2)2* → Al(N(CH3)2)* + N(CH3)2*", "times": "5", "rev-vdW-DF2": [0.6, 1.16, 1.7, 3.9, 5.4], "r²SCAN+rVV10": [0.65, 1.28, 0.4, 2.8, 4.4], "optB88-vdW": [0.63, 1.17, 1.7, 3.8, 5.3], "RPBE": [0.62, 1.12, 2.2, 4.2, 5.7], "bonds_at_the_saddle": "Al–N 3.14 Å", "log10_prefactor": 14.1}, {"step": "Al(N(CH3)2)* → Al* + N(CH3)2*", "times": "5", "rev-vdW-DF2": [-0.17, 0.66, 6.7, 7.9, 8.8], "r²SCAN+rVV10": [-0.17, 0.79, 5.4, 6.8, 7.8], "optB88-vdW": [-0.19, 0.63, 7.1, 8.2, 9.0], "RPBE": [-0.2, 0.54, 8.0, 9.0, 9.7], "bonds_at_the_saddle": "Al–N 3.10 Å", "log10_prefactor": 13.7}, {"step": "N(CH3)2* → CH3NCH2* + H*", "times": "15", "rev-vdW-DF2": [0.84, 1.24, 1.4, 3.4, 4.8], "r²SCAN+rVV10": [0.94, 1.33, 0.4, 2.6, 4.1], "optB88-vdW": [0.82, 1.31, 0.6, 2.8, 4.3], "RPBE": [1.16, 1.48, -1.1, 1.3, 3.1], "bonds_at_the_saddle": "C–H 1.60 Å", "log10_prefactor": 14.3}, {"step": "CH3NCH2* → CH3NCH2(g)", "times": "15", "rev-vdW-DF2": [1.36, 1.36, 4.2, 6.6, 8.2], "r²SCAN+rVV10": [1.42, 1.42, 3.6, 6.1, 7.8], "optB88-vdW": [1.43, 1.43, 3.5, 6.0, 7.8], "RPBE": [0.39, 0.39, 13.0, 13.1, 13.1], "log10_prefactor": 18.6}, {"step": "1/2 TiAl(s) + Al* → 1/2 Al3Ti(s)", "times": "5", "reaction_energy_eV": {"rev-vdW-DF2": -0.42, "r²SCAN+rVV10": -0.49, "optB88-vdW": -0.39, "RPBE": -0.41}}, {"step": "2 H* → H2*", "times": "15/2", "values": "as above"}, {"step": "H2* → H2(g)", "times": "15/2", "values": "as above"}]}, {"dose": "H2", "sum": "5/3 CCC* + 5/2 H2(g) → 5/2 C2H2(g)", "steps": [{"step": "CCC* → C2* + C*", "times": "5/3", "rev-vdW-DF2": [1.58, 2.37, -11.4, -7.0, -4.0], "r²SCAN+rVV10": [1.74, 2.62, -14.0, -9.2, -5.9], "optB88-vdW": [1.57, 2.35, -11.2, -6.9, -3.9], "RPBE": [1.68, 2.6, -13.8, -9.1, -5.7], "bonds_at_the_saddle": "C–C 2.04 Å", "log10_prefactor": 13.8}, {"step": "H2(g) → H2*", "times": "5/2", "rev-vdW-DF2": [-0.05, 0.0, 5.8, 5.7, 5.7], "r²SCAN+rVV10": [-0.05, 0.0, 5.8, 5.7, 5.7], "optB88-vdW": [-0.06, 0.0, 5.8, 5.7, 5.7], "RPBE": [0.01, 0.01, 5.8, 5.7, 5.7]}, {"step": "H2* → 2 H*", "times": "5/2", "note": "Its top is the highest of several saddles.", "rev-vdW-DF2": [-0.25, 0.45, 5.3, 6.2, 6.7], "r²SCAN+rVV10": [-0.32, 0.46, 5.3, 6.2, 6.7], "optB88-vdW": [-0.21, 0.47, 5.2, 6.0, 6.6], "RPBE": [0.02, 0.55, 4.3, 5.3, 6.0], "bonds_at_the_saddle": "H–H 0.78 Å", "log10_prefactor": 10.2}, {"step": "C2* + H* → CHC*", "times": "5/3", "rev-vdW-DF2": [-0.48, 0.65, 6.4, 7.6, 8.5], "r²SCAN+rVV10": [-0.54, 0.67, 6.1, 7.4, 8.3], "optB88-vdW": [-0.47, 0.63, 6.6, 7.8, 8.6], "RPBE": [-0.53, 0.58, 7.2, 8.3, 9.0], "bonds_at_the_saddle": "C–H 1.83 Å", "log10_prefactor": 13.3}, {"step": "CHC* + H* → C2H2*", "times": "5/3", "rev-vdW-DF2": [-0.56, 0.48, 8.7, 9.6, 10.2], "r²SCAN+rVV10": [-0.61, 0.45, 9.0, 9.8, 10.4], "optB88-vdW": [-0.54, 0.51, 8.4, 9.3, 10.0], "RPBE": [-0.65, 0.31, 10.6, 11.1, 11.5], "bonds_at_the_saddle": "C–H 1.72 Å", "log10_prefactor": 13.8}, {"step": "C* + H* → CH*", "times": "5/3", "rev-vdW-DF2": [-0.78, 0.44, 8.9, 9.7, 10.3], "r²SCAN+rVV10": [-0.83, 0.5, 8.3, 9.2, 9.9], "optB88-vdW": [-0.74, 0.45, 8.9, 9.7, 10.3], "RPBE": [-0.88, 0.42, 9.1, 9.9, 10.5], "bonds_at_the_saddle": "C–H 1.82 Å", "log10_prefactor": 13.6}, {"step": "2 CH* → C2H2*", "times": "5/6", "rev-vdW-DF2": [-0.17, 0.6, 6.7, 7.8, 8.6], "r²SCAN+rVV10": [-0.13, 0.7, 5.7, 7.0, 7.9], "optB88-vdW": [-0.13, 0.57, 7.0, 8.1, 8.9], "RPBE": [-0.27, 0.48, 8.0, 8.9, 9.5], "bonds_at_the_saddle": "C–C 2.08 Å", "log10_prefactor": 13.1}, {"step": "C2H2* → C2H2(g)", "times": "5/2", "rev-vdW-DF2": [2.27, 2.27, -6.8, -2.7, 0.2], "r²SCAN+rVV10": [2.4, 2.4, -8.2, -3.8, -0.7], "optB88-vdW": [2.22, 2.22, -6.2, -2.2, 0.6], "RPBE": [1.49, 1.49, 1.6, 4.2, 6.1], "log10_prefactor": 17.3}]}]}, "competing_reactions": {"fastest_steps_of_each_reactant_and_ligand": {"TiCpCl3*": [{"step": "TiCpCl3* + Al(N(CH3)2)2* → Al(N(CH3)2)2Cl* + TiCpCl2*", "rev-vdW-DF2": [-1.19, 0.01, 11.2, 11.3, 11.3], "r²SCAN+rVV10": [-1.25, 0.08, 10.5, 10.6, 10.7], "optB88-vdW": [-1.12, 0.03, 11.0, 11.1, 11.1], "RPBE": [-0.59, 0.74, 3.4, 4.8, 5.8], "bonds_at_the_saddle": "Ti–Cl 2.99 Å, Al–Cl 4.21 Å", "log10_prefactor": 11.3}, {"step": "TiCpCl3* → TiCpCl2* + Cl*", "values": "as above"}, {"step": "TiCpCl3* → TiCpCl3(g)", "rev-vdW-DF2": [0.92, 0.92, 7.6, 9.1, 10.2], "r²SCAN+rVV10": [1.12, 1.12, 5.5, 7.4, 8.7], "optB88-vdW": [1.07, 1.07, 6.1, 7.9, 9.1], "RPBE": [0.1, 0.1, 13.0, 13.1, 13.1], "log10_prefactor": 17.3}], "Al(N(CH3)2)3*": [{"step": "Al(N(CH3)2)3* → Al(N(CH3)2)2* + N(CH3)2*", "values": "as above"}, {"step": "Al(N(CH3)2)3* + TiCpCl3* → Al(N(CH3)2)3Cl* + TiCpCl2*", "rev-vdW-DF2": [-0.72, 0.92, 1.2, 3.0, 4.2], "r²SCAN+rVV10": [-0.7, 1.1, -0.7, 1.3, 2.8], "optB88-vdW": [-0.7, 0.93, 1.1, 2.8, 4.0], "RPBE": [-0.07, 1.86, -8.8, -5.3, -2.9], "bonds_at_the_saddle": "Ti–Cl 3.43 Å, Al–Cl 2.81 Å", "log10_prefactor": 11.0}, {"step": "Al(N(CH3)2)3* → Al(N(CH3)2)3(g)", "rev-vdW-DF2": [2.68, 2.68, -8.0, -3.2, 0.2], "r²SCAN+rVV10": [2.85, 2.85, -9.8, -4.7, -1.1], "optB88-vdW": [2.7, 2.7, -8.3, -3.4, 0.0], "RPBE": [0.92, 0.92, 10.7, 12.2, 13.1], "log10_prefactor": 20.4}], "H2*": [{"step": "H2* → H2(g)", "values": "as above"}, {"step": "H2* → 2 H*", "values": "as above"}, {"step": "H2* + Cl* → HCl* + H*", "note": "Its top is the highest of several saddles.", "rev-vdW-DF2": [1.07, 1.28, -3.1, -0.9, 0.6], "r²SCAN+rVV10": [1.09, 1.31, -3.4, -1.2, 0.4], "optB88-vdW": [1.15, 1.38, -4.1, -1.8, -0.1], "RPBE": [1.1, 1.41, -4.5, -2.1, -0.4], "bonds_at_the_saddle": "H–H 1.30 Å, H–Cl 1.42 Å", "log10_prefactor": 10.3}], "(Cp)*": [{"step": "(Cp)* → cyclo[CCHCHCHCH]* + H*", "rev-vdW-DF2": [0.5, 1.02, 3.6, 5.2, 6.3], "r²SCAN+rVV10": [0.49, 1.0, 3.8, 5.3, 6.4], "optB88-vdW": [0.48, 1.1, 2.7, 4.4, 5.6], "RPBE": [0.67, 1.22, 1.5, 3.4, 4.8], "bonds_at_the_saddle": "C–H 1.64 Å", "log10_prefactor": 14.1}], "N(CH3)2*": [{"step": "N(CH3)2* → CH3NCH2* + H*", "values": "as above"}]}, "the_precursor_alone": {"about": "One dose and purge of the precursor on the clean face at 400 °C, in rev-vdW-DF2's simulation.", "gases_given_off_less_taken_up_per_nm2": {"H2(g)": 3.6, "TiCpCl3(g)": -3.5, "AlCl3(g)": 2.1, "TiCl4(g)": 0.91, "AlCp(g)": 0.51, "AlCl(g)": 0.49, "TiCl3(g)": 0.0071}, "left_on_each_nm2": {"CCC*": 1.8, "Ti(cyclo[CCHCHCHCH])*": 1.5, "C*": 0.23}, "one_of_its_routes": "Al3Ti(s) + TiCpCl3(g) → TiAl2(s) + Ti(cyclo[CCHCHCHCH])* + AlCl3(g) + 1/2 H2(g)", "steps": [{"step": "TiCpCl3(g) → TiCpCl3*", "values": "as above"}, {"step": "TiCpCl3* → TiCpCl2* + Cl*", "values": "as above"}, {"step": "TiCpCl2* → TiCpCl* + Cl*", "values": "as above"}, {"step": "TiCpCl* → Ti(Cp)* + Cl*", "values": "as above"}, {"step": "Ti(Cp)* → Ti(cyclo[CCHCHCHCH])* + H*", "values": "as above"}, {"step": "2 H* → H2*", "times": "1/2", "values": "as above"}, {"step": "H2* → H2(g)", "times": "1/2", "values": "as above"}, {"step": "Al3Ti(s) → TiAl2(s) + Al*", "values": "as above"}, {"step": "Al* + Cl* → AlCl*", "values": "as above"}, {"step": "AlCl* + Cl* → AlCl2*", "rev-vdW-DF2": [-0.34, 0.02, 12.2, 12.2, 12.2], "r²SCAN+rVV10": [-0.35, 0.05, 11.9, 12.0, 12.0], "optB88-vdW": [-0.34, 0.02, 12.2, 12.2, 12.3], "RPBE": [-0.27, 0.07, 11.7, 11.8, 11.9], "bonds_at_the_saddle": "Al–Cl 3.19 Å", "log10_prefactor": 12.4}, {"step": "AlCl2* + Cl* → AlCl3*", "rev-vdW-DF2": [-0.2, 0.04, 11.8, 11.9, 11.9], "r²SCAN+rVV10": [-0.23, 0.05, 11.6, 11.7, 11.8], "optB88-vdW": [-0.22, 0.03, 11.8, 11.9, 11.9], "RPBE": [-0.14, 0.11, 11.0, 11.2, 11.4], "bonds_at_the_saddle": "Al–Cl 3.10 Å", "log10_prefactor": 12.2}, {"step": "AlCl3* → AlCl3(g)", "rev-vdW-DF2": [2.06, 2.06, -4.8, -1.2, 1.4], "r²SCAN+rVV10": [2.14, 2.14, -5.7, -1.9, 0.8], "optB88-vdW": [2.05, 2.05, -4.6, -1.0, 1.5], "RPBE": [1.22, 1.22, 4.2, 6.3, 7.7], "log10_prefactor": 17.0}]}, "by_thermodynamics": {"about": "Each reactant's most favourable overall reaction by itself or with the film, whatever its rate, among the calculated solids and this network's gases, by rev-vdW-DF2's free energy at 300 °C.", "TiCpCl3": {"reaction": "4 Al3Ti(s) + TiCpCl3(g) → AlCl3(s) + 5 TiC(s) + 11 Al(s) + 5/2 H2(g)", "electronic energy, and free energy at 200, 300 and 400 °C with each gas at 1 bar, in eV": {"rev-vdW-DF2": [-3.36, -4.58, -4.71, -4.83], "r²SCAN+rVV10": [-3.48, -4.7, -4.83, -4.95], "optB88-vdW": [-3.68, -4.91, -5.03, -5.16], "RPBE": [-0.42, -1.65, -1.77, -1.9]}, "agreement": "The functionals agree on the sign at 300 °C, where they differ by up to 3.26 eV, or 80% of its mean size."}, "Al(N(CH3)2)3": {"reaction": "12 Al3Ti(s) + [Al(N(CH3)2)3]2(g) → 6 AlN(s) + 12 TiC(s) + 32 Al(s) + 18 H2(g)", "electronic energy, and free energy at 200, 300 and 400 °C with each gas at 1 bar, in eV": {"rev-vdW-DF2": [-12.85, -26.69, -28.69, -30.73], "r²SCAN+rVV10": [-12.94, -26.78, -28.79, -30.83], "optB88-vdW": [-14.06, -27.9, -29.91, -31.94], "RPBE": [-6.8, -20.64, -22.64, -24.68]}, "agreement": "The functionals agree on the sign at 300 °C, where they differ by up to 7.27 eV, or 26% of its mean size."}, "H2": "none"}, "decomposition_in_the_gas": {"method": "Single points in Gaussian bases in our DFT code, on PBE0-D3(BJ) structures, for the single steps that a search with the learned potential OrbMol-v2 found likeliest. Saddles have transition-state theory's rates, and bonds that break without one a ceiling, from rejoining at every collision. The rates are for 10 Pa of the vapour in 100 Pa of N2, and are forward ones alone, so less is lost where the products rejoin. Surfaces, chains and routes of several steps aren't counted, and can be far faster. Against 5 measured rates of silanes' and aluminium alkyls' eliminations at high pressure, the rates were off by a mean factor of 18.1 in ωB97M-V, 19.8 in PBE0-D3(BJ) and 86.0 in r²SCAN-D4. As free-energy barriers, in ωB97M-V, 8 differences between them of over 0.2 eV (0.68 on average) were 29% off, and 100% had the right sign. So ωB97M-V missed our pass mark (tenfold, with differences under 50% off and 85% right in sign). No transition metal's rate was checked, nor the slowing at low pressure. These rates aren't in the simulation.", "TiCpCl3": {"fastest_at_400_°C": "TiCpCl3 → TiCl3 + Cp", "doubts": ["Some of these results are doubtful; see the notes after them."], "log10 of a ceiling on the calculated channels' forward rate per second at 200, 300 and 400 °C": {"ωB97M-V": [-12.3, -6.8, -3.0], "PBE0-D3(BJ)": [-13.6, -7.9, -3.9], "r²SCAN-D4": [-15.0, -9.1, -4.9], "ωB97M(2)": [-17.0, -10.7, -6.3], "CCSD(T)": [-16.8, -10.5, -6.1]}, "notes_on_the_results": {"doubts": ["ωB97M-V's energy of TiCpCl3 → TiCl3 + Cp is 40 kJ/mol below CCSD(T)'s 346 (both electronic), so the main value is unsure."]}}, "Al(N(CH3)2)3": {"fastest_at_400_°C": "Al(N(CH3)2)3 → AlH(N(CH3)2)2 + CH3NCH2", "doubts": ["These are the rates of the route through single Al(N(CH3)2)3 alone, and neither the vapour's rate nor a ceiling on it: at 300 °C it's mostly oligomers, which may decompose far faster by themselves.", "Some of these results are doubtful; see the notes after them."], "log10 of the calculated channels' forward rate per second at 200, 300 and 400 °C": {"ωB97M-V": [-10.5, -5.0, -1.2], "PBE0-D3(BJ)": [-9.6, -4.3, -0.5], "r²SCAN-D4": [-8.3, -3.2, 0.4], "ωB97M(2)": [-10.5, -5.0, -1.2], "CCSD(T)": [-10.8, -5.3, -1.4]}, "notes_on_the_results": {"doubts": ["The splitting of Al2(N(CH3)2)6 isn't counted as decomposition. In ωB97M-V, under 0.1% of the formula units in 10 Pa are single Al(N(CH3)2)3 at 100 °C, and 16.8% at 400 °C. The total lacks their reactions with each other, and the oligomers' own channels."]}}, "H2": {"fastest_at_400_°C": "H2 → 2 H", "log10 of a ceiling on the calculated channels' forward rate per second at 200, 300 and 400 °C": {"ωB97M-V": [-39.8, -31.6, -25.8], "PBE0-D3(BJ)": [-38.0, -30.1, -24.5], "r²SCAN-D4": [-39.4, -31.3, -25.6], "ωB97M(2)": [-39.8, -31.6, -25.8], "CCSD(T)": [-40.2, -31.9, -26.1]}}}}, "simulated_growth": {"about": "Simulated every 25 °C. Growth is the metal's atoms a nm² in the last cycle, and counts from 0.15. It's unlimited, as in chemical vapour deposition, if it's over 30 or if a dose of the precursor by itself still deposits over a quarter as much after 200 to 1,900 s of it, on the shared steps, which lack any traps or routes that this cycle's add. That deposit may then still be changing, by tenfold or more. What one reactant deposits otherwise is named at about that share, and etching is a net loss of the metal. Such rates assume an endless supply of gas. Self-limited growth needn't be saturated, since the cycle may clear the residues that stop a reactant by itself. A window is where growth is self-limited, the metal's share of the deposit is within 9 at.% of the film's, the precursor doesn't go on depositing with its residues, and no foreign solid is named. One is named only if it's favoured at the end of every dose (in unlimited growth, of the precursor's), among the elements and the incomplete set of compounds, nearly all binary, that were calculated. The face also has to hold over one atom a nm² of each of its foreign elements, even if only in whole ligands, so a solid may be favoured within a window too. Of several, the one that gains most for each of its atoms is named, though another may be more stable. All four functionals put every checked deposition from a halide, a carbonyl or RuO4 too far uphill, by about half of its enthalpy's mean size, so a lack of growth, or etching, may be false even where they agree.", "doubt": "The precursor's carbon has no sink in the model's main runs, so any that stays shuts the face, and limits the growth by assumption. A lack of deposition by the precursor alone, or a window's upper end, is therefore no sign that it's stable. In the other limit, if its carbon can also become graphite with no barrier, which may be too easy, the precursor alone first goes on depositing at 350 °C in rev-vdW-DF2. Only bare C atoms and chains become graphite, so any other fragments can jam the face, and delay that by over 100 K.", "rev-vdW-DF2": {"outcomes": {"50 to 200 °C": "no growth of Al3Ti, with solid TiC favoured", "225 to 250 °C": "no growth of Al3Ti, with solid AlN favoured", "275 to 325 °C": "no growth of Al3Ti, with solid TiC favoured", "350 to 425 °C": "no growth of Al3Ti, with solid AlN favoured", "450 to 475 °C": "no growth of Al3Ti, with solid C favoured", "500 °C": "no growth of Al3Ti, with solid AlN favoured", "525 to 625 °C": "no growth of Al3Ti, with solid TiC favoured", "650 °C": "self-limited growth, with solid TiC favoured"}, "°C": [100, 150, 200, 250, 300, 350, 400], "Ti in a cycle": [0, 0, 0, 0, 0, 0, 0], "Al in a cycle": [0, 0, 0, 0, -0.12, 0.011, 0.26], "Ti from the precursor alone, with no sink for its carbon": [0, 0, 0, 0, 0, 0.028, 0], "Ti from the precursor alone, if its residues can form solids, and its carbon graphite, with no barrier": [0, 0, 0, 0, 0, 0.22, 6.1], "still_changing_in_the_last_cycle": "275 to 350 and 500 to 525 °C", "where_the_film_loses_almost_only_Al,_which_can't_last": "50 °C", "C left in broken ligands by its first dose": [0, 0, 0.53, 1.9, 6.0, 11, 13], "at_400_°C_where_the_cycles_give_no_growth": {"left_on_each_nm2": {"Al*": 9.4, "CCC*": 5.4, "N*": 1.2, "Al(N(CH3)2)2*": 1.0}, "most_limiting_step": "CCC* → C2* + C*, in the dose and purge of H2. Its barrier on the bare face is 2.37 eV. Made ten times faster both ways, it raises the growth a few cycles later from 0.0012 to 0.0038, the most of 28 tried that pile up no residue. Over the last 20 of 200 more cycles the mean growth is 0.0038 with that haste, and 0.0012 without."}}, "r²SCAN+rVV10": {"outcomes": {"50 to 175 °C": "no growth of Al3Ti, with solid TiC favoured", "200 to 225 °C": "no growth of Al3Ti, with solid TiN favoured", "250 to 350 °C": "no growth of Al3Ti, with solid AlN favoured", "375 °C": "no growth of Al3Ti, with solid TiC favoured", "400 to 450 °C": "no growth of Al3Ti, with solid AlN favoured", "475 to 525 °C": "no growth of Al3Ti, with solid TiC favoured", "550 °C": "no growth of Al3Ti, with solid AlN favoured", "575 to 650 °C": "no growth of Al3Ti, with solid TiC favoured"}, "°C": [100, 150, 200, 250, 300, 350, 400], "Ti in a cycle": [0, 0, 0, 0, 0, 0, 0], "Al in a cycle": [0, 0, 0, 0, 0, -0.042, 0.11], "Ti from the precursor alone, with no sink for its carbon": [0, 0, 0, 0, 0, 0, 0.013], "Ti from the precursor alone, if its residues can form solids, and its carbon graphite, with no barrier": [0, 0, 0, 0, 0, 0.01, 1.2], "still_changing_in_the_last_cycle": "375 °C", "where_the_film_loses_almost_only_Al,_which_can't_last": "325 to 350 °C", "C left in broken ligands by its first dose": [0, 0, 0, 1.1, 2.3, 7.0], "at_400_°C_where_the_cycles_give_no_growth": {"left_on_each_nm2": {"Al*": 5.6, "CCC*": 5.4, "Al(N(CH3)2)2*": 1.7, "N*": 1.0}, "most_limiting_step": "The face is still slowly filling with C, of which the doses remove less than they bring."}}, "optB88-vdW": {"outcomes": {"50 to 425 °C": "no growth of Al3Ti, with solid TiC favoured", "450 °C": "no growth of Al3Ti, with solid C favoured", "475 to 650 °C": "no growth of Al3Ti, with solid TiC favoured"}, "°C": [100, 150, 200, 250, 300, 350, 400], "Ti in a cycle": [0, 0, 0, 0, 0, 0, 0], "Al in a cycle": [0, 0, 0, -0.0062, -0.091, -0.007, -0.0075], "Ti from the precursor alone, with no sink for its carbon": [0, 0, 0, 0, 0.0059, 0.009, 0], "Ti from the precursor alone, if its residues can form solids, and its carbon graphite, with no barrier": [0, 0, 0, 0, 0.01, 0.25, 6.7], "still_changing_in_the_last_cycle": "325, 400 to 425 and 475 to 500 °C", "where_the_film_loses_almost_only_Al,_which_can't_last": "50, 250 to 300 and 350 °C", "C left in broken ligands by its first dose": [0, 0.0061, 0.47, 0.91, 3.7, 9.8, 14], "at_400_°C_where_the_cycles_give_no_growth": {"left_on_each_nm2": {"CCC*": 5.4, "Al(N(CH3)2)2*": 1.0, "N*": 0.74, "Al*": 0.5}, "most_limiting_step": "CCC* → C2* + C*, in the dose and purge of H2. Its barrier on the bare face is 2.35 eV. Made ten times faster both ways, it raises the growth a few cycles later from 0.0024 to 0.0057, the most of 29 tried that pile up no residue. Over the last 20 of 200 more cycles the mean growth is 0.0056 with that haste, and 0.0024 without."}}, "RPBE": {"outcomes": {"50 to 175 °C": "no growth of Al3Ti, with solid TiC favoured", "200 to 375 °C": "no growth of Al3Ti", "400 to 650 °C": "the cycles deposit an excess of the co-reactant's metal; the co-reactant by itself, from the clean face, goes on depositing its own metal"}, "°C": [100, 150, 200, 250, 300, 350, 400], "Ti in a cycle": [0, 0, 0, 0, 0, 0, 0], "Al in a cycle": [-0.024, -0.054, 0, 0, 0, 0, 1.9], "Ti from the precursor alone, with no sink for its carbon": [0, 0, 0, 0, 0, 0, 0], "Ti from the precursor alone, if its residues can form solids, and its carbon graphite, with no barrier": [0, 0, 0, 0, 0, 0, 0], "atoms from Al(N(CH3)2)3 alone, in one dose after a long exposure of the clean face": [0, 0, 0, 0, 0, 0, 1.8], "still_changing_in_the_last_cycle": "150 to 175 °C", "where_the_film_loses_almost_only_Al,_which_can't_last": "75 to 125 °C", "C left in broken ligands by its first dose": [0, 0, 0, 0, 0, 0, 0], "at_375_°C_where_the_cycles_give_no_growth": {"left_on_each_nm2": {"Al*": 9.3, "N*": 0.42, "CCC*": 0.15}}}, "rev-vdW-DF2, if every adsorbate crowds every other": {"50 to 425 °C": "no growth of Al3Ti, with solid TiC favoured", "450 to 650 °C": "no growth of Al3Ti, with solid TiC favoured; the co-reactant by itself, from the clean face, goes on depositing its own metal"}, "rev-vdW-DF2, if a metal atom can join or leave the film with one halogen, as at a kink": {"50 to 200 °C": "no growth of Al3Ti, with solid TiC favoured", "225 to 275 °C": "no growth of Al3Ti, with solid AlN favoured", "300 to 325 °C": "no growth of Al3Ti, with solid TiC favoured", "350 to 425 °C": "no growth of Al3Ti, with solid AlN favoured", "450 to 475 °C": "no growth of Al3Ti, with solid C favoured", "500 °C": "no growth of Al3Ti, with solid AlN favoured", "525 to 625 °C": "no growth of Al3Ti, with solid TiC favoured", "650 °C": "self-limited growth, with solid TiC favoured"}}, "one_simulated_cycle": {"about": "Cycle 100 of rev-vdW-DF2's simulation at 650 °C, on each nm². Only the largest amounts are given.", "doses": [{"dose": "TiCpCl3", "gases_given_off_less_taken_up": {"AlCl(g)": 0.55, "H2(g)": 0.45, "TiCpCl3(g)": -0.18}, "left_after_its_purge": {"CCC*": 5.3, "N*": 0.27, "Al*": 0.2, "C*": 0.084}, "change_in_solids": {"Al3Ti(s)": -0.45, "TiAl2(s)": 0.44, "TiAl(s)": 0.18}}, {"dose": "Al(N(CH3)2)3", "gases_given_off_less_taken_up": {"CH3NCH2(g)": 51, "Al(N(CH3)2)3(g)": -50, "AlH(N(CH3)2)2(g)": 49, "H2(g)": 1.2, "HN(CH3)2(g)": 0.31, "[Al(N(CH3)2)3]2(g)": -0.064, "HCN(g)": 0.013}, "left_after_its_purge": {"CCC*": 5.4, "Al*": 0.47, "N*": 0.3}, "change_in_solids": {"Al3Ti(s)": 0.47, "TiAl(s)": -0.18}}, {"dose": "H2", "gases_given_off_less_taken_up": {"H2(g)": -0.49, "C2H2(g)": 0.47, "HCN(g)": 0.025, "CH3(g)": 0.011}, "left_after_its_purge": {"CCC*": 5.0, "Al*": 0.47, "N*": 0.28, "C*": 0.23}, "change_in_solids": {}}]}, "simulated_window_up_to_400_°C": {"rev-vdW-DF2": "none", "r²SCAN+rVV10": "none", "optB88-vdW": "none", "RPBE": "none", "agreement": "No functional has one.", "rev-vdW-DF2, if every adsorbate crowds every other": "none", "rev-vdW-DF2, if a metal atom can join or leave the film with one halogen, as at a kink": "none"}}